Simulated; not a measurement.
{"formula": "HgAl2Cl8", "space_group": "C2/c", "property": "electric field gradients and quadrupole couplings", "method": {"name": "r²SCAN+rVV10", "program": "dft", "known_error": "These runs use's own PAW data, which differ from the ground state's."}, "notes": ["The gradients are for atoms at rest. Vzz is the tensor's principal value of largest size. A coupling is the size of eQVzz/h, for the isotope's tabulated quadrupole moment Q (Stone, IAEA, INDC(NDS)-0833, 2021). A site's number counts its element's sites in the structure's order.", "Spin–orbit coupling is left out, which can move the gradients at and beside Hg. In our tests it moved some heavy elements' by next to nothing, and Bi's in Bi₂Se₃ by over half.", "We haven't compared a gradient at Hg with measurement, so the known error doesn't cover it.", "The remaining notes are on the crystal's structure and ground state.", "The gap of a halide in r²SCAN+rVV10 is typically 25 to 35% too narrow, by our tests."], "caution": "Some of these results are doubtful; see the notes after them.", "structure": {"cell": {"a": 17.164, "b": 7.723, "c": 11.791, "beta": 132.18}, "sites": [["Hg", "4e", 0, 0.0319, 0.25], ["Al", "8f", 0.0913, 0.2644, 0.0341], ["Cl", "8f", 0.07, 0.234, 0.6779], ["Cl", "8f", 0.0996, 0.2706, 0.2268], ["Cl", "8f", 0.1632, 0.4896, 0.0425], ["Cl", "8f", 0.166, 0.0297, 0.0423]], "relaxed_in": "r²SCAN+rVV10", "starting_structure": "a calculated one from the Alexandria database"}, "values": {"sites": {"Hg": {"Vzz_1e21_V_per_m2": -4.48, "asymmetry": 0.16, "Vzz_axis": "towards a neighbouring Cl", "isotope": "201Hg", "quadrupole_coupling_size_MHz": 41.9, "highest_NQR_line_MHz": 21.1}, "Al": {"Vzz_1e21_V_per_m2": -1.79, "asymmetry": 0.21, "isotope": "27Al", "quadrupole_coupling_size_MHz": 6.34, "highest_NQR_line_MHz": 1.89}, "Cl1": {"Vzz_1e21_V_per_m2": -10.0, "asymmetry": 0.85, "isotope": "35Cl", "quadrupole_coupling_size_MHz": 19.8, "highest_NQR_line_MHz": 11.1}, "Cl2": {"Vzz_1e21_V_per_m2": 12.7, "asymmetry": 0.82, "isotope": "35Cl", "quadrupole_coupling_size_MHz": 25.0, "highest_NQR_line_MHz": 13.8}, "Cl3": {"Vzz_1e21_V_per_m2": 12.9, "asymmetry": 0.05, "isotope": "35Cl", "quadrupole_coupling_size_MHz": 25.5, "highest_NQR_line_MHz": 12.7}, "Cl4": {"Vzz_1e21_V_per_m2": -12.1, "asymmetry": 0.49, "isotope": "35Cl", "quadrupole_coupling_size_MHz": 24.0, "highest_NQR_line_MHz": 12.5}}}, "ground_state": {"method": "r²SCAN+rVV10", "program": "dft", "energy_above_hull_meV_per_atom": 31, "magnetic_order": "none"}, "notes_on_the_results": {"notes": ["Where the asymmetry is near 1, Vzz's sign and axis say little.", "The remaining notes are on the crystal's structure and ground state.", "The crystal's relaxation moved far from the starting structure."]}, "run_times": {"this_property": ["r²SCAN+rVV10 single point with electric field gradients (22 atoms, 75 k-points): 92 s on 4 vCPUs (Intel Xeon)."]}}